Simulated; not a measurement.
{"material": "amorphous SiO₂/largely crystalline HfO₂ with an oxide layer of Sr", "family": "dipole layers between amorphous silica and largely crystalline hafnia", "design": {"dopant": "Sr", "codopant": null, "share": 50}, "added_cations_1e14_per_cm2": {"Sr": 7.26}, "method": "Learned potentials made this structure. NEP89 quenched the two films, and PET-MAD relaxed them, and then, with every mass set to 25 u, melted the middle of the stack at 5000 K, held it at 3200 K for 4.5 ps, cooled it to 1400 K in 9 ps and then to 100 K, and relaxed it. r²SCAN at 500 eV (PAW, Γ point, dipole correction) then relaxed it for up to 12 steps, towards 0.12 eV/Å. Atoms tagged 0 stayed where the potentials put them, and those tagged 2 moved as one body. The undoped stacks' and crystalline oxides' values were calculated beforehand in the DFT code, with the same PAW files. A threshold shift is the vacuum step of a blank, which is the same stack with a layer of HfO₂, less this stack's.", "check_against_measurements": "This method missed its check: for six elements, differences between mean shifts were 0.32 V off, where 0.25 was allowed and predicting no change gives 0.44. That supports a large change's direction, and not its size. The other quantities are unchecked. Measured with Sr alone, in other stacks: the most negative of five caps of unknown dose (Kirsch et al., Applied Physics Letters, 2008), whose shifts were 0.25 to 0.6 V in size (Sivasubramani et al., VLSI Symposium 2007).", "limits": "There is no silicon channel, gate metal or fixed charge, and the layer was put at the interface by hand. The potentials have no explicit long-range electrostatics. PET-MAD's energies favour large dipoles more than r²SCAN's do, so it probably exaggerates differences between layers. The slab's free faces can set its gap. The melt's height is fixed by an assumed volume for each oxide, which the added thickness mostly repeats.", "note": "This is one small glass. Its step scatters from glass to glass by 0.6 to 1.2 V, depending on the layer, so only the mean of many is a prediction. A state's shares are as the DFT code divides it among the atoms, and another division would give other shares.", "zero_of_the_shifts": "The blank only adds HfO₂ to HfO₂, which should shift nothing, yet its vacuum step lies 0.26 ± 0.05 V from that of the stack with no layer, for an unknown cause. So the zero of these shifts is unsure by about that much, and those from the blank were mostly more negative than the measured ones.", "threshold_shift_of_all_cells_V": {"mean": -1.185, "standard_error": 0.085, "cells": 127, "mean_from_the_stack_with_no_layer": -0.909}, "r2SCAN": {"vacuum_step_hafnia_less_silica_eV": 0.089, "slab_gap_eV": 4.054, "highest_filled_state_shares": {"O": 0.96, "Si": 0.01, "Hf": 0.0, "Sr": 0.03}, "lowest_empty_state_shares": {"O": 0.7, "Si": 0.22, "Hf": 0.01, "Sr": 0.07}, "threshold_shift_V": -1.614, "largest_force_left_eV_per_angstrom": 0.085, "dopants": {"Sr": {"effective_coordination_number": 5.4, "oxygen_bond_angstrom": 2.546, "share_of_its_oxygens_on_Si": 0.68, "share_of_its_oxygens_on_Hf": 0.5}}, "Si_O_Si_bridges": 39, "oxygens_on_one_Si": 18, "O_O_bonds": 0}, "structure_from_the_learned_potentials": {"cell_angstrom": [10.5, 10.5, 29.0], "elements": "O Si Si O O O Si O O O O Si O Si Si O Si Si O O O Si Si O O O O O O O O O Si O O O Si Si O O O Si O O O O Si O Si O Si O O O O Si O O Si Si O O Si Si O O Si O Si O O O Hf O O Hf O O Hf O O O Hf Hf Hf O O Hf O O Hf O O Hf O O O Hf O O O O O O Hf Hf O O O O O O O O O O O Hf Hf O O O O O O Hf Hf O O Hf O O Hf Hf Hf O O O O Hf O Hf Hf Hf Sr Sr Sr O O Sr Sr O Sr O O Sr O O Sr O", "tags": "1101111001111010111110111011011110010100000000110000011001111100100100001221221122211221221112221111111221112112122212211121221222112222211112211111111111111111", "positions_angstrom": [[1.47, 2.603, 9.719], [1.634, 8.039, 9.399], [0.545, 3.571, 8.821], [3.159, 3.632, 11.693], [10.487, 4.671, 9.914], [8.227, 1.747, 9.307], [8.298, 0.632, 12.325], [4.433, 6.752, 5.234], [5.133, 9.379, 5.73], [10.488, 7.742, 13.976], [4.877, 5.528, 9.468], [9.99, 6.086, 10.519], [1.312, 1.815, 12.316], [8.955, 9.348, 6.87], [5.477, 8.233, 16.186], [5.259, 4.156, 5.29], [3.459, 4.366, 13.207], [9.353, 6.647, 13.547], [1.91, 9.985, 15.177], [4.806, 9.552, 10.255], [7.846, 2.176, 11.832], [8.358, 6.497, 8.124], [2.256, 10.355, 16.692], [5.86, 1.494, 10.194], [7.042, 10.214, 12.674], [4.256, 7.725, 7.671], [8.645, 6.5, 9.711], [9.776, 5.899, 12.104], [6.817, 6.023, 8.048], [9.315, 0.692, 13.571], [7.932, 7.371, 13.428], [3.489, 0.925, 16.732], [5.815, 0.047, 9.444], [9.848, 2.943, 7.847], [9.446, 10.3, 8.084], [4.148, 7.288, 16.168], [4.066, 5.213, 5.668], [3.433, 10.0, 11.036], [5.896, 3.523, 7.7], [5.955, 1.586, 5.775], [10.474, 4.151, 5.557], [6.244, 3.152, 6.154], [1.408, 8.662, 7.908], [2.59, 8.597, 5.667], [10.284, 9.016, 5.945], [8.441, 7.936, 7.444], [7.189, 2.427, 10.357], [9.241, 0.036, 10.988], [6.064, 0.06, 6.388], [7.864, 3.404, 5.968], [1.165, 8.214, 6.374], [2.559, 4.74, 5.22], [1.379, 4.453, 7.724], [7.265, 9.812, 9.488], [3.275, 1.085, 10.818], [1.242, 4.994, 6.172], [0.971, 6.608, 6.203], [2.603, 6.74, 9.344], [2.283, 2.352, 11.165], [8.653, 0.188, 9.458], [3.492, 9.522, 12.566], [6.936, 3.984, 9.986], [9.262, 3.897, 6.632], [3.867, 6.323, 8.461], [2.151, 9.247, 10.344], [5.434, 0.229, 7.888], [4.122, 8.143, 6.073], [0.383, 7.425, 10.218], [6.134, 4.733, 8.762], [9.126, 5.378, 7.274], [7.634, 10.082, 6.231], [3.843, 5.244, 7.267], [3.864, 2.258, 18.377], [5.512, 7.678, 21.963], [5.511, 10.401, 21.77], [0.194, 2.349, 18.272], [9.012, 7.677, 21.962], [7.264, 5.191, 23.724], [7.296, 7.495, 18.332], [0.305, 3.744, 19.82], [9.014, 10.401, 21.77], [0.261, 2.751, 23.774], [9.012, 3.898, 23.351], [9.072, 4.975, 19.735], [7.215, 2.367, 18.382], [3.761, 5.192, 23.724], [9.01, 2.427, 21.962], [3.762, 7.427, 18.4], [3.761, 8.0, 23.776], [7.262, 2.75, 23.78], [8.95, 10.15, 19.522], [5.648, 1.027, 18.203], [0.215, 6.226, 20.071], [9.013, 9.148, 23.353], [0.262, 8.0, 23.776], [0.263, 10.442, 23.727], [3.746, 8.983, 19.787], [2.028, 4.828, 19.634], [5.494, 6.245, 18.243], [8.887, 1.077, 18.087], [7.384, 6.318, 20.08], [3.757, 6.29, 20.144], [0.311, 1.08, 20.069], [0.261, 5.192, 23.724], [2.013, 3.898, 23.351], [8.947, 4.442, 16.411], [7.161, 3.755, 19.864], [8.99, 3.535, 18.289], [7.262, 10.44, 23.727], [0.234, 9.049, 19.728], [5.347, 3.55, 17.98], [9.014, 5.151, 21.767], [3.772, 3.741, 19.943], [2.013, 10.4, 21.77], [5.513, 5.152, 21.768], [5.513, 2.427, 21.964], [7.281, 1.032, 20.123], [5.513, 3.898, 23.351], [7.262, 6.563, 22.251], [2.246, 6.122, 18.064], [8.811, 6.003, 17.844], [2.4, 8.986, 17.658], [2.013, 2.426, 21.962], [5.484, 8.794, 17.78], [3.762, 2.751, 23.777], [3.762, 1.311, 22.252], [5.458, 4.858, 19.7], [7.263, 7.999, 23.778], [2.011, 5.151, 21.768], [2.012, 9.147, 23.352], [10.42, 3.152, 16.264], [1.221, 0.56, 17.779], [0.261, 6.562, 22.25], [5.513, 9.148, 23.353], [0.261, 1.312, 22.251], [2.012, 7.678, 21.96], [3.762, 10.442, 23.728], [8.745, 8.834, 17.837], [3.656, 1.023, 19.982], [1.864, 10.112, 19.668], [7.167, 8.99, 19.788], [7.261, 1.312, 22.253], [3.762, 6.563, 22.25], [5.501, 10.141, 19.64], [4.249, 0.828, 14.32], [0.275, 7.532, 17.917], [0.109, 3.294, 13.738], [6.858, 7.349, 16.226], [4.303, 5.797, 13.244], [0.788, 9.976, 12.883], [5.839, 8.061, 12.537], [2.091, 3.199, 18.128], [5.372, 4.86, 15.76], [5.586, 9.297, 15.0], [9.318, 5.387, 14.629], [8.19, 9.31, 14.992], [1.992, 4.772, 13.81], [4.244, 3.291, 14.159], [2.437, 7.094, 14.36], [7.33, 3.407, 16.316]]}, "structure_after_r2SCAN": {"cell_angstrom": [10.5, 10.5, 29.0], "elements": "O Si Si O O O Si O O O O Si O Si Si O Si Si O O O Si Si O O O O O O O O O Si O O O Si Si O O O Si O O O O Si O Si O Si O O O O Si O O Si Si O O Si Si O O Si O Si O O O Hf O O Hf O O Hf O O O Hf Hf Hf O O Hf O O Hf O O Hf O O O Hf O O O O O O Hf Hf O O O O O O O O O O O Hf Hf O O O O O O Hf Hf O O Hf O O Hf Hf Hf O O O O Hf O Hf Hf Hf Sr Sr Sr O O Sr Sr O Sr O O Sr O O Sr O", "tags": "1101111001111010111110111011011110010100000000110000011001111100100100001221221122211221221112221111111221112112122212211121221222112222211112211111111111111111", "positions_angstrom": [[1.409, 2.487, 9.612], [1.622, 8.032, 9.383], [0.545, 3.571, 8.821], [3.038, 3.672, 11.397], [10.516, 4.651, 9.933], [8.172, 1.75, 9.248], [8.18, 0.646, 12.268], [4.433, 6.752, 5.234], [5.133, 9.379, 5.73], [10.288, 7.684, 14.026], [4.879, 5.533, 9.46], [9.995, 6.073, 10.506], [1.298, 1.767, 12.216], [8.955, 9.348, 6.87], [5.166, 8.14, 15.806], [5.259, 4.156, 5.29], [3.294, 4.394, 12.909], [9.168, 6.659, 13.45], [1.672, 9.808, 14.761], [4.764, 9.537, 10.187], [7.839, 2.221, 11.786], [8.358, 6.497, 8.124], [1.909, 10.202, 16.277], [5.837, 1.504, 10.168], [6.872, 10.288, 12.502], [4.256, 7.725, 7.671], [8.664, 6.489, 9.693], [9.742, 5.899, 12.065], [6.817, 6.023, 8.048], [9.186, 0.652, 13.509], [7.826, 7.466, 13.171], [3.095, 0.81, 16.328], [5.801, 0.046, 9.441], [9.848, 2.943, 7.847], [9.446, 10.3, 8.084], [3.821, 7.229, 15.744], [4.066, 5.213, 5.668], [3.386, 9.987, 10.957], [5.896, 3.523, 7.7], [5.955, 1.586, 5.775], [10.474, 4.151, 5.557], [6.244, 3.152, 6.154], [1.408, 8.662, 7.908], [2.59, 8.597, 5.667], [10.284, 9.016, 5.945], [8.441, 7.936, 7.444], [7.162, 2.438, 10.323], [9.179, 0.06, 10.949], [6.064, 0.06, 6.388], [7.864, 3.404, 5.968], [1.165, 8.214, 6.374], [2.559, 4.74, 5.22], [1.379, 4.453, 7.724], [7.245, 9.803, 9.446], [3.287, 1.077, 10.757], [1.242, 4.994, 6.172], [0.971, 6.608, 6.203], [2.608, 6.749, 9.346], [2.237, 2.307, 11.044], [8.614, 0.2, 9.423], [3.402, 9.438, 12.448], [6.936, 4.001, 9.98], [9.262, 3.897, 6.632], [3.867, 6.323, 8.461], [2.085, 9.295, 10.26], [5.434, 0.229, 7.888], [4.122, 8.143, 6.073], [0.397, 7.411, 10.229], [6.134, 4.733, 8.762], [9.126, 5.378, 7.274], [7.634, 10.082, 6.231], [3.843, 5.244, 7.267], [3.479, 2.112, 17.963], [5.107, 7.486, 21.494], [5.106, 10.209, 21.3], [-0.184, 2.158, 17.833], [8.606, 7.485, 21.492], [6.858, 4.999, 23.255], [6.925, 7.306, 17.927], [-0.079, 3.547, 19.384], [8.609, 10.208, 21.301], [-0.144, 2.558, 23.305], [8.606, 3.706, 22.882], [8.695, 4.782, 19.287], [6.818, 2.172, 17.943], [3.356, 5.0, 23.255], [8.605, 2.235, 21.492], [3.38, 7.259, 17.965], [3.356, 7.808, 23.307], [6.856, 2.558, 23.31], [8.577, 9.964, 19.064], [5.25, 0.856, 17.753], [-0.171, 6.034, 19.579], [8.608, 8.955, 22.884], [-0.143, 7.807, 23.307], [-0.143, 10.25, 23.258], [3.365, 8.786, 19.363], [1.631, 4.653, 19.168], [5.115, 6.085, 17.794], [8.482, 0.864, 17.588], [6.976, 6.119, 19.634], [3.356, 6.097, 19.677], [-0.109, 0.87, 19.595], [-0.144, 5.0, 23.255], [1.607, 3.705, 22.882], [8.548, 4.216, 16.027], [6.762, 3.566, 19.414], [8.601, 3.317, 17.873], [6.856, 10.248, 23.257], [-0.146, 8.84, 19.222], [4.964, 3.393, 17.534], [8.608, 4.959, 21.298], [3.38, 3.558, 19.506], [1.607, 10.208, 21.3], [5.107, 4.96, 21.299], [5.107, 2.234, 21.495], [6.896, 0.845, 19.651], [5.107, 3.706, 22.882], [6.856, 6.37, 21.782], [1.881, 5.954, 17.59], [8.403, 5.805, 17.421], [2.052, 8.836, 17.231], [1.607, 2.234, 21.492], [5.138, 8.644, 17.399], [3.357, 2.558, 23.308], [3.356, 1.119, 21.783], [5.07, 4.678, 19.245], [6.857, 7.807, 23.309], [1.606, 4.959, 21.299], [1.607, 8.955, 22.883], [10.061, 2.988, 15.851], [0.798, 0.363, 17.295], [-0.144, 6.37, 21.781], [5.108, 8.956, 22.884], [-0.145, 1.119, 21.782], [1.606, 7.486, 21.491], [3.356, 10.249, 23.258], [8.367, 8.649, 17.382], [3.252, 0.827, 19.52], [1.472, 9.904, 19.213], [6.801, 8.805, 19.362], [6.856, 1.12, 21.784], [3.356, 6.37, 21.781], [5.116, 9.957, 19.191], [4.082, 0.83, 14.07], [-0.099, 7.331, 17.347], [-0.042, 3.334, 13.444], [6.497, 7.195, 15.813], [4.173, 5.79, 12.941], [0.582, 9.944, 12.662], [5.702, 8.033, 12.392], [1.696, 3.025, 17.686], [5.075, 4.824, 15.427], [5.364, 9.27, 14.703], [8.986, 5.334, 14.405], [7.983, 9.363, 14.926], [1.823, 4.821, 13.466], [4.015, 3.273, 13.848], [2.25, 7.173, 13.936], [6.949, 3.172, 15.865]]}, "run_times": ["melt and quench of 2 cells with the learned potential PET-MAD, 64 runs (160 atoms): 2,060 to 5,392 s each on 4 vCPUs (AMD EPYC, Intel Xeon).", "r²SCAN relaxation, 127 runs (160 atoms): 83 to 706 s each on 16 vCPUs (AMD EPYC, Intel Xeon).", "HSE06 single point, 4 runs (160 atoms): 406 to 810 s each on 16 vCPUs (AMD EPYC, Intel Xeon)."]}